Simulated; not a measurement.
{"formula": "NaMg2(SeO3)2(OH)", "space_group": "Pnma", "property": "band gap", "method": {"name": "HSE06, without phonons or spin–orbit coupling, but for the values that name the coupling", "program": "dft"}, "structure": {"cell": {"a": 13.232, "b": 6.049, "c": 8.265}, "sites": [["Na", "4c", 0.2502, 0.25, 0.3737], ["Mg", "4a", 0, 0, 0], ["Mg", "4c", 0.1131, 0.25, 0.7162], ["H", "4c", 0.1599, 0.25, 0.0328], ["Se", "4c", 0.3287, 0.25, 0.7269], ["Se", "4c", 0.4724, 0.25, 0.1199], ["O", "4c", 0.0871, 0.25, 0.47], ["O", "4c", 0.1001, 0.25, 0.9665], ["O", "4c", 0.3927, 0.25, 0.5446], ["O", "8d", 0.0182, 0.5303, 0.7494], ["O", "8d", 0.244, 0.0422, 0.697]], "relaxed_in": "r²SCAN", "starting_structure": "a calculated one from the Materials Project"}, "values": {"band_gap_eV": 6.03, "gap_type": "direct", "valence_top_at": "Γ", "conduction_bottom_at": "Γ", "least_direct_gap_eV": 6.03, "band_gap_with_spin_orbit_eV": 6.02}, "ground_state": {"method": "r²SCAN", "program": "dft", "energy_above_hull_meV_per_atom": 0, "band_gap_eV": 5.07, "magnetic_order": "none"}, "notes_on_the_results": {"notes": ["The gap with spin–orbit coupling is HSE06's, less the 0.01 eV that the coupling takes from the gap in r²SCAN on this structure."], "on_the_method": {"known_error": "In our tests on 19 crystals other than halides to which it gave over 6 eV, HSE06 missed the measured gap, mostly an edge of absorption, by 0.65 eV on average, and was usually too narrow."}}, "run_times": {"this_property": ["HSE06 single point with band energies (52 atoms, 12 k-points, bands at 7 k-points): 42 s on 32 vCPUs (AMD EPYC).", "r²SCAN+SOC single point with band energies (52 atoms, 18 k-points, with a search for the band edges over many further k-points): 48 s on 16 vCPUs (AMD EPYC).", "Together these used 35 vCPU-minutes.", "Of these, the runs added for a study of the band edges with spin–orbit coupling (methods run: r²SCAN+SOC) used 13 vCPU-minutes.", "A calculation may also rest on runs that weren't added for it."]}}